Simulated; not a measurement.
{"formula": "Cu5Au5In2", "space_group": "C2/m", "property": "plasma frequency and Fermi velocity", "method": {"name": "r²SCAN", "program": "The DFT code and BoltzTraP2 26.3.1", "known_error": "In our tests on 28 metals, its plasma frequencies missed the measured ones by 13% in the median and were mostly too high, most of all in the magnets Fe and FeSn, at 1.7 and 2.6 times the measured."}, "notes": ["BoltzTraP2 interpolated the bands from 14473 irreducible k-points. The sums over the Fermi surface are at 300 K, without spin–orbit coupling. The plasma frequency is Drude's, unscreened. All electrons are taken to have one mean free path λ, which isn't calculated. Correlations that make electrons heavier are left out."], "structure": {"cell": {"a": 12.577, "b": 3.612, "c": 9.418, "beta": 118.02}, "sites": [["Cu", "2a", 0, 0, 0], ["Cu", "4i", 0.1773, 0, 0.5054], ["Cu", "4i", 0.2506, 0, 0.2807], ["Au", "2d", 0, 0.5, 0.5], ["Au", "4i", 0.3364, 0, 0.974], ["Au", "4i", 0.4112, 0, 0.7371], ["In", "4i", 0.0936, 0, 0.7591]], "relaxed_in": "r²SCAN", "starting_structure": "a calculated one from the Alexandria database"}, "values": {"plasma_frequency_eV": 7.08, "rms_fermi_velocity_1e5_m_per_s": 10.3, "resistivity_times_mean_free_path_1e-16_ohm_m2": 10.4, "lowest_plasma_frequency_eV": 6.82, "highest_plasma_frequency_eV": 7.38, "resistivity_times_mean_free_path_along_best_axis_1e-16_ohm_m2": 9.81, "resistivity_times_mean_free_path_along_worst_axis_1e-16_ohm_m2": 10.9}, "ground_state": {"method": "r²SCAN", "program": "dft", "energy_above_hull_meV_per_atom": 53, "magnetic_order": "none"}, "notes_on_the_results": {"notes": ["The plasma frequency is 7.38 eV at 2° from a, 7.03 along b and 6.82 at 2° from the normal to the ab plane, with a root mean square of 7.08. On their own k-mesh, these sums have 0.28 states per eV and atom at the Fermi level.", "The resistivity times λ is 9.81 × 10⁻¹⁶ Ω m² at 2° from a, 10.6 along b and 10.9 at 2° from the normal to the ab plane, with a harmonic mean of 10.4."]}, "run_times": {"this_property": ["r²SCAN single point with band energies, 39 runs (12 atoms, 288 k-points): from 21 s (bands at 762 k-points) to 1.9 min (bands at 320 k-points) on 16 vCPUs, summing to 31 min.", "BoltzTraP2, band interpolation and Boltzmann transport, 4 runs (12 atoms, 7 bands): from 17 s (314 irreducible k-points) to 32 s (2,378 irreducible k-points) on 4 vCPUs (AMD EPYC), summing to 86 s.", "BoltzTraP2, band interpolation and Boltzmann transport, 2 runs (12 atoms, 7 bands): 2.0 min (6,860 irreducible k-points) and 12 min (14,473 irreducible k-points) on 32 vCPUs.", "Together these used 16 vCPU-hours."]}}